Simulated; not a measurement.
{"formula": "BaSrCdSb2", "space_group": "Cmc2_1", "property": "spin–orbit splittings at the band edges", "method": {"name": "r²SCAN with spin–orbit coupling", "program": "dft", "known_error": "In our tests on 11 semiconductors with no atom heavier than tellurium, r²SCAN's split-off energies were typically 5% under the measured ones (in Carrier and Wei, arXiv:cond-mat/0403409), while its gaps are usually too narrow, and its spin splittings have had only one test against measurement (Sakano et al., arXiv:1205.3005)."}, "notes": ["The bands, and so the gap, were made self-consistent with spin–orbit coupling, with no atom moved.", "Coordinates of k are in the reciprocal axes of the conventional cell.", "The remaining notes are on the crystal's structure and ground state.", "Without spin–orbit coupling, a narrow gap in r²SCAN+rVV10 of a compound of Sb, Te, Hg or Tl can be too wide as well as too narrow.", "With spin–orbit coupling a gap in r²SCAN+rVV10 is usually too narrow, so it needn't be nearer the real one than the gap without."], "structure": {"cell": {"a": 4.838, "b": 18.601, "c": 7.778}, "sites": [["Ba", "4a", 0, 0.2018, 0], ["Sr", "4a", 0, 0.023, 0.3094], ["Cd", "4a", 0, 0.4074, 0.1481], ["Sb", "4a", 0, 0.1669, 0.5499], ["Sb", "4a", 0, 0.4379, 0.5252]], "relaxed_in": "r²SCAN+rVV10", "starting_structure": "a calculated one, made by putting other elements into a structure from the Materials Project or the Crystallography Open Database and relaxing it with the learned potential PET-OMat"}, "values": {"r²SCAN_gap_without_the_coupling_eV": 0.77, "r²SCAN_gap_with_the_coupling_eV": 0.6, "valence_top_at": "Γ", "conduction_bottom_at": "zone-boundary point k = (0, 1, 0)", "valence_split_off_energy_eV": 0.57, "valence_spin_splitting_meV": 0, "valence_spin_splitting_coefficient_α_eV_Å": 0.09, "conduction_spin_splitting_meV": 0, "conduction_spin_splitting_coefficient_α_eV_Å": 0.18}, "ground_state": {"method": "r²SCAN+rVV10", "program": "dft", "energy_above_hull_meV_per_atom": 0, "magnetic_order": "none"}, "notes_on_the_results": {"notes": ["Without the coupling, the valence edge at Γ has three levels within 156 meV. With it, the second pair of levels there lies 83 meV lower than the first, and the third 624 meV lower. That fits one threefold level which the crystal field has split, with a split-off energy of 569 meV, though the levels' orbitals weren't examined.", "Without the coupling, the conduction edge isn't a threefold level that lies clear of the other bands, so it gets no split-off energy.", "Spins at the valence edge: the band's two branches lie within 1 meV of each other. Near Γ they part by 2αk, with a linear coefficient α of 0.09 eV Å along [1 0 0] and next to nothing across it. The spins keep mostly to one axis, along [0 1 0]. Their component along it makes up 100% of their squared length, with each direction of k weighted by its splitting squared. But the spin–orbit field that splits the branches keeps less to one axis than the spins do, since they follow it more fully along some axes than along others. The field's share, which is the largest α² over the sum of α² along α's three principal axes, is 95%, and counts as the overall share. Rashba's pattern makes up 51% of the spins' squared length, with the same weights.", "Spins at the conduction edge: the band's two branches lie within 1 meV of each other. Near the zone-boundary point k = (0, 1, 0) they part by 2αk, with a linear coefficient α of 0.18 eV Å along [1 0 0] and next to nothing across it. The spins keep mostly to one axis, along [0 1 0]. Their component along it makes up 99% of their squared length, with each direction of k weighted by its splitting squared. Rashba's pattern makes up 43% of the spins' squared length, with the same weights."]}, "run_times": {"this_property": ["r²SCAN single point, 2 runs (10 atoms): 14 s (36 k-points) and 32 s (144 k-points) on 4 vCPUs (Intel Xeon).", "r²SCAN single point with band energies (10 atoms, 80 k-points, bands at 102 k-points): 20 s on 16 vCPUs (Intel Xeon).", "r²SCAN single point with band energies, 2 runs (10 atoms, 80 k-points): 28 s (bands at 7 k-points) and 37 s (bands at 22 k-points) on 4 vCPUs (Intel Xeon).", "r²SCAN+SOC single point with band energies (10 atoms, 48 k-points, with a search for the band edges over many further k-points): 81 s on 16 vCPUs (Intel Xeon).", "Together these used 34 vCPU-minutes."]}}